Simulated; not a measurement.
{"formula": "Tl4GaI5", "space_group": "I4", "property": "electric field gradients and quadrupole couplings", "method": {"name": "r²SCAN+rVV10", "program": "dft", "known_error": "In our tests on 74 crystals, 83 quadrupole couplings of various elements lay typically 10% from the measured ones, and within 25% four times in five, though small ones can be far off."}, "notes": ["The gradients are for atoms at rest. Vzz is the tensor's principal value of largest size. A coupling is the size of eQVzz/h, for the isotope's tabulated quadrupole moment Q (Stone, IAEA, INDC(NDS)-0833, 2021). A site's number counts its element's sites in the structure's order.", "Spin–orbit coupling is left out, which can move the gradients at and beside Tl and I. In our tests it moved some heavy elements' by next to nothing, and Bi's in Bi₂Se₃ by over half.", "We haven't compared a gradient at Tl with measurement, so the known error doesn't cover it.", "The remaining notes are on the crystal's structure and ground state.", "Without spin–orbit coupling, the gap in r²SCAN+rVV10 of a halide of Tl or Pb is typically about 10% too narrow.", "With spin–orbit coupling a gap in r²SCAN+rVV10 is usually too narrow, so it needn't be nearer the real one than the gap without."], "values": {"sites": {"Tl": {"Vzz_1e21_V_per_m2": 1.34, "asymmetry": 0.45}, "Ga": {"Vzz_1e21_V_per_m2": 1.35, "asymmetry": 0.0, "isotope": "69Ga", "quadrupole_coupling_size_MHz": 5.59, "highest_NQR_line_MHz": 2.8}, "I1": {"Vzz_1e21_V_per_m2": 1.73, "asymmetry": 0.0, "Vzz_axis": "along c (towards a neighbouring Ga)", "isotope": "127I", "quadrupole_coupling_size_MHz": 28.8, "highest_NQR_line_MHz": 8.65}, "I2": {"Vzz_1e21_V_per_m2": 2.26, "asymmetry": 0.38, "Vzz_axis": "along its bonds to Ga and Tl", "isotope": "127I", "quadrupole_coupling_size_MHz": 37.6, "highest_NQR_line_MHz": 11.0}}}, "structure": {"cell": {"a": 10.85, "c": 6.876}, "sites": [["Tl", "8c", 0.093, 0.3029, 0], ["Ga", "2a", 0, 0, 0.505], ["I", "2a", 0, 0, -0.0116], ["I", "8c", 0.1006, 0.2849, 0.4999]], "relaxed_in": "r²SCAN+rVV10", "starting_structure": "a calculated one from the Alexandria database"}, "ground_state": {"method": "r²SCAN+rVV10", "program": "dft", "energy_above_hull_meV_per_atom": 56, "magnetic_order": "none"}, "notes_on_the_results": {"notes": ["By Löwdin's projections, I1's p orbital along the axis of Vzz holds 1.74 electrons, and the two across it 1.73 each on average; I2's p orbital along the axis of Vzz holds 1.72 electrons, and the two across it 1.74 each on average. These counts move charge from anions to cations, so they compare only between sites with like neighbours, and to about 0.03 electron. In our tests an imbalance of under 0.2 electron followed the gradient poorly."]}, "run_times": {"this_property": ["r²SCAN+rVV10 single point with electric field gradients (10 atoms, 96 k-points): 41 s on 4 vCPUs (Intel Xeon).", "r²SCAN+rVV10 single point (10 atoms, 96 k-points): 54 s on 4 vCPUs (Intel Xeon).", "Together these used 6.3 vCPU-minutes."]}}